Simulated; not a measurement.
{"formula": "Y6Fe2Cu", "space_group": "Immm", "property": "Bader charges", "method": {"name": "r²SCAN, with Bader's analysis of the density", "program": "our DFT code", "known_error": "In our tests on over 100 crystals, our DFT code's and VASP's mean charges of an element differed by 0.01 e in the median, and by about 0.3 e at most, in perchlorates, where our DFT code's match a calculation with all the electrons."}, "notes": ["Sites are numbered by element in the order of the structure's list, and are given only where an element's atoms differ by 0.05 e or more.", "A Bader charge is not an oxidation state: in a salt it's usually smaller, and in an alloy it also counts how the atoms share the space.", "Our own script averages the atoms' charges, and gives any maximum of the density on a bond between two like atoms of a non-metal or metalloid to those atoms.", "Electrons between the atoms, as in an electride, count as an atom's unless the density has a maximum there.", "The remaining notes are on the crystal's structure and ground state.", "r²SCAN puts the magnetic metals Cr, Fe and Co too low in energy beside many of their compounds, so one that has been made can seem unstable, most of all where that element is among its competing phases.", "r²SCAN can give a metal moments that are too large, or that the real one lacks, and can choose the wrong order."], "values": {"mean_charges_e": {"Y": 1.0, "Fe": -1.87, "Cu": -2.24}, "charges_of_unlike_sites_e": {"Y1": 0.81, "Y2": 1.06, "Y3": 1.12, "Fe1": -1.81, "Fe2": -1.93}, "mean_basin_volumes_Å3": {"Y": 22.2, "Fe": 28.1, "Cu": 36.1}}, "structure": {"cell": {"a": 9.699, "b": 9.403, "c": 9.894}, "sites": [["Y", "8l", 0, 0.3082, 0.246], ["Y", "8m", 0.1987, 0, 0.1823], ["Y", "8n", 0.2669, 0.321, 0], ["Fe", "4g", 0, 0.1244, 0], ["Fe", "4i", 0, 0, 0.3903], ["Cu", "2b", 0, 0.5, 0.5], ["Cu", "2d", 0.5, 0, 0.5]], "relaxed_in": "r²SCAN", "starting_structure": "a guess, made by putting other elements into a known structure and scaling its cell"}, "ground_state": {"method": "r²SCAN", "program": "our DFT code", "energy_above_hull_meV_per_atom": 100, "magnetic_order": "antiferromagnetic"}, "run_times": {"this_property": ["Our DFT code, r²SCAN single point with Bader charges (36 atoms, 96 k-points, spin-polarised): 11 min on 16 vCPUs (Intel Xeon)."]}}